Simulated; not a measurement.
{"formula": "LuAu3Al7", "space_group": "R-3c", "property": "Mössbauer parameters", "of": {"nucleus": "197Au"}, "method": {"name": "r²SCAN", "program": "dft", "known_error": "Those of linear gold(I) were 11 to 38% too small, and those of square-planar gold(III) up to 1.9 mm/s off, most of all where the measured one is near zero."}, "notes": ["Spin–orbit coupling is left out, which can move the gradients at and beside Lu and Au. In our tests it moved some heavy elements' by next to nothing, and Bi's in Bi₂Se₃ by over half.", "The line was fitted to shifts from −1.47 to +2.45 mm/s, so one outside that range may be further off."], "structure": {"cell": {"a": 8.016, "c": 20.891}, "sites": [["Lu", "6b", 0, 0, 0], ["Au", "18e", 0.3263, 0, 0.25], ["Al", "6a", 0, 0, 0.25], ["Al", "36f", 0.01, 0.2054, 0.1372]], "relaxed_in": "r²SCAN", "starting_structure": "a measured one from the Crystallography Open Database"}, "values": {"sites": {"Au": {"isomer_shift_mm_per_s": null, "quadrupole_splitting_mm_per_s": -0.7, "Vzz_1e21_V_per_m2": -6.01, "asymmetry": 0.78, "Vzz_axis": "along c"}}}, "ground_state": {"method": "r²SCAN", "program": "dft", "energy_above_hull_meV_per_atom": 6, "magnetic_order": "none"}, "notes_on_the_results": {"notes": ["The parameters are for atoms at rest. Velocities are for the γ ray of 77.3 keV. The splitting has the sign of eQVzz, for the ground level's tabulated quadrupole moment Q of +547 mb (Stone, IAEA, INDC(NDS)-0833, 2021).", "At Au the isomer shift comes out as +4.74 mm/s.", "At Au, a coarser mesh of k-points changes the quadrupole splitting by 0.05 mm/s.", "By Löwdin's projections in the DFT code, Au's d orbitals hold 9.48 electrons, and dxy + dx²−y² − (dxz + dyz)/2 − dz² is +0.01, with z along the axis of Vzz. These counts move charge from anions to cations, so they compare only between sites with like neighbours, and to about 0.03 electron. A positive imbalance makes Vzz more positive, but uneven p orbitals, which aren't counted, often outweigh it.", "The isomer shift is against a source in Pt, from the density at the nucleus by a straight line that is fitted to the measured shifts of 12 sites. It misses those by nearly a fifth of their range, so the shift isn't given as a value."]}, "run_times": {"this_property": ["r²SCAN single point with electric field gradients (22 atoms, 8×8×8 k-mesh): 2.5 min on 4 vCPUs (Intel Xeon).", "r²SCAN single point with electric field gradients on a coarser k-mesh as a check (22 atoms, 6×6×6 k-mesh): 56 s on 4 vCPUs (Intel Xeon).", "r²SCAN single point (22 atoms, 6×6×6 k-mesh): 16 s on 16 vCPUs (AMD EPYC).", "Together these used 18 vCPU-minutes."]}}